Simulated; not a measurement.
{"material": "amorphous Si₆₁La₃₉ oxynitride with 20% N", "nominal_atomic_percent": {"La": 14.77, "N": 12.43, "O": 49.71, "Si": 23.1}, "how_its_cells_were_made": "The learned potential PET-MAD-S 1.6 cooled 6 melts of about 102 atoms (starting temperature 3700 to 4200 K) at 82 to 93 K/ps, with its pressure corrected to DFT's, to 45% of their starting temperature, and then to 300 K in a few ps. VASP, in r²SCAN+rVV10 without spin, then relaxed each glass's atoms and volume at 0 K. Springs kept the hot anions from pairing. So fast a quench leaves more disorder than a real glass has, and the composition may really crystallise or unmix.", "cell": "Number 1 of 6. One cell's values scatter about the glass's.", "atoms_in_the_cell": {"La": 15, "N": 13, "O": 51, "Si": 24}, "structure": {"method": "A learned potential's quench, last relaxed in r²SCAN+rVV10 by our DFT code.", "cubic_cell_side_angstrom": 11.323, "positions_angstrom": {"La": [[0.44, 5.26, 2.97], [7.88, 3.74, 7.15], [6.51, 4.27, 0.43], [4.6, 6.82, 3.25], [9.59, 9.2, 3.64], [3.86, 1.9, 6.18], [10.12, 1.5, 1.2], [3.72, 4.74, 8.99], [5.72, 9.91, 4.99], [1.71, 8.71, 5.03], [7.12, 9.63, 8.69], [3.88, 8.63, 10.74], [3.52, 0.91, 10.55], [10.04, 6.44, 9.92], [10.91, 10.47, 8.97]], "N": [[1.49, 1.82, 0.71], [1.27, 5.64, 8.35], [7.34, 9.78, 0.95], [9.98, 1.51, 9.59], [9.3, 5.21, 2.83], [5.21, 7.71, 8.51], [4.38, 4.41, 4.51], [4.17, 4.88, 1.64], [7.31, 2.06, 8.7], [8.58, 7.82, 1.56], [5.39, 10.44, 10.33], [2.68, 8.25, 7.68], [2.42, 3.81, 6.49]], "O": [[0.27, 2.7, 2.85], [0.29, 3.07, 7.96], [9.46, 4.22, 8.81], [5.14, 2.8, 10.18], [11.21, 3.64, 10.62], [3.28, 10.48, 1.0], [3.38, 9.39, 3.46], [7.86, 0.15, 10.51], [1.65, 4.6, 0.8], [0.2, 9.83, 4.08], [9.09, 10.74, 7.5], [8.46, 5.56, 0.17], [0.98, 10.26, 7.16], [7.56, 6.2, 4.8], [8.22, 2.54, 0.04], [6.62, 11.16, 6.79], [5.57, 7.65, 0.99], [10.77, 6.4, 0.97], [8.44, 1.6, 5.84], [4.49, 0.29, 3.19], [0.28, 7.54, 6.79], [6.62, 5.33, 2.62], [4.53, 8.06, 5.67], [0.47, 8.09, 9.32], [6.04, 5.33, 9.65], [7.34, 8.43, 6.35], [1.95, 0.42, 2.98], [3.48, 10.67, 6.54], [2.43, 6.85, 1.95], [6.58, 1.24, 4.01], [8.24, 10.57, 4.88], [6.09, 0.79, 1.16], [2.51, 10.51, 9.25], [2.3, 6.13, 4.75], [5.36, 2.79, 2.43], [8.96, 1.62, 3.08], [6.47, 8.5, 3.26], [2.85, 2.82, 3.05], [10.8, 7.06, 4.45], [3.26, 6.26, 10.76], [7.82, 7.34, 9.2], [3.93, 5.92, 6.84], [2.41, 3.11, 9.95], [9.4, 9.09, 10.37], [9.98, 10.32, 1.36], [5.44, 3.34, 7.45], [7.78, 3.62, 4.49], [4.45, 1.24, 8.3], [6.84, 5.95, 7.25], [9.26, 6.51, 6.68], [11.23, 4.93, 6.05]], "Si": [[3.17, 10.72, 2.58], [7.72, 6.91, 6.24], [0.99, 4.38, 7.24], [6.55, 10.96, 0.08], [2.5, 10.04, 7.68], [1.39, 3.27, 11.18], [6.88, 8.33, 1.69], [1.63, 1.94, 2.41], [2.9, 5.69, 0.91], [3.22, 5.05, 5.57], [4.15, 3.81, 2.95], [8.97, 9.3, 0.59], [8.03, 2.0, 4.27], [1.25, 7.32, 8.13], [4.19, 7.53, 7.16], [8.18, 11.32, 6.3], [9.23, 6.2, 1.45], [6.47, 6.59, 8.77], [5.67, 1.25, 2.65], [5.66, 2.28, 8.72], [10.55, 3.06, 9.21], [10.71, 6.48, 5.94], [7.84, 5.08, 3.63], [8.32, 1.66, 9.98]]}}, "density": {"method": "The volume that VASP's r²SCAN+rVV10 gave after the learned potential's quench.", "known_error": "It was 4% from the measured density (root mean square) in 45 oxide glasses and dense films.", "g_per_cm3": 4.3}, "thermal_conductivity": {"method": "Calculated by the harmonic theory of Allen and Feldman, in r²SCAN+rVV10 without spin, by our plane-wave PAW DFT code. That relaxed the cell's atoms again at its volume, to 0.003 eV/Å, and found its force constants by perturbation theory, at 500 eV and Γ. They were interpolated to 4×4×4 wavevectors, with the long-ranged forces of the Born charges. A mode's diffusivity sums its couplings to the others by the heat flux, and we gave that sum's delta function a Gaussian's standard deviation of 1.3 meV, which is four spacings of the lower half of the modes. The modes have Bose–Einstein statistics, and the structure is frozen at every temperature. Anharmonicity, the long free paths of sound waves, any electrons' heat and a film's interfaces are left out.", "known_error": "It usually reads low, and it failed its check on films. For about 55 bulk oxide glasses at room temperature, it gave a median 0.8 of the measured value, and 0.65 to 1.1 for eight in ten. About a quarter of those were measured as diffusivities, which we multiplied by our own heat capacities. For 19 oxide and nitride films the median was 0.8 too, but that range was 0.5 to 1.6, and it predicted the changes between one laboratory's films no better than assuming none. In–Zn and In–Ga–Zn oxides read 0.45 to 0.75, and no oxide of Hf or Zr could be checked. Other temperatures are nearly unchecked, and the cold values can be much lower still, as Si₃N₄'s was at 100 K.", "at_300_k_w_per_m_k": 0.63, "along_x_y_and_z_at_300_k_w_per_m_k": [0.653, 0.619, 0.617], "by_temperature_w_per_m_k": {"100 K": 0.334, "150 K": 0.448, "200 K": 0.528, "250 K": 0.586, "300 K": 0.63, "400 K": 0.689, "500 K": 0.725, "600 K": 0.749}}, "dielectric_response": {"method": "Perturbation theory in r²SCAN+rVV10 by our DFT code, on a shifted 2×2×2 mesh, with the ions' part from the harmonic modes at Γ. One soft mode can dominate that part in a cell.", "known_error": "These weren't themselves checked against measurements. In 356 oxide cells both constants were a median 2% above those of a method in VASP, whose static constant erred by about 25% against measured oxides. That one was 1.6 to 1.8 times too high for five of nine films with much La or Zr, and only 0.4 to 0.6 of the four highest measured constants, those of Nb₂O₅, SrTa₂O₆, LaLuO₃ and a bismuth borate.", "electronic_dielectric_constant": 3.4, "static_dielectric_constant": 12.5, "mean_born_charges_e": {"La": 4.02, "N": -2.38, "O": -2.05, "Si": 3.14}}, "run_times": ["r²SCAN+rVV10 relaxation, perturbation theory with a field and Allen–Feldman sums in our DFT code (103 atoms): 607 s on 16 vCPUs (AMD EPYC)."]}